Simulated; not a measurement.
{"property": "formation energy and charge levels of a defect in a 2D semiconductor or insulator", "host": "monolayer InSe (GaSe type)", "formula": "InSe", "defect": "Zn on a site of In beside a vacancy on a site of Se", "symbol": "Zn_In–v_Se", "series": ["Atoms on a site of In, beside a vacancy on a site of Se, in monolayer InSe, with what is put in changing", "Monolayers with Zn on the site of a cation beside a vacancy on the site of an anion, with the host changing"], "method": "Plane-wave PAW DFT in our DFT code, on a free-standing monolayer that repeats only in its plane, with no symmetry and no vibrations. r²SCAN+rVV10 made 67 rough relaxations in a cell of 36 sites at one k-point, from different sites, remade bonds, random moves and net spins, and from the lowest neutral shapes among 120 relaxations in the learned potential PET-MAD and in another. r²SCAN+rVV10 relaxed the lowest few at each charge in the main cell of 144 sites at Γ, and HSE06, which has no dispersion here, relaxed the lowest few of those, and each charge's shape at the next. r²SCAN+rVV10 also tried HSE06's lowest. rev-vdW-DF2 relaxed only r²SCAN+rVV10's lowest, or failing that HSE06's. Each of these three functionals has its own lattice, which is held. Forces were brought under 0.025 eV/Å. The charges from −2 to +2 were tried. The screened hybrid is a single point on HSE06's structure. It is r²SCAN with a share of exact exchange that follows the sheet's calculated screening, from 14% at short range to 100% at long range. Spin–orbit coupling is only in the values that name it, which are single points with any moment along the normal. Each listed charge's lowest state in the main cell was tested by our DFT code's search for lower electronic states. A charged cell is corrected to a lone defect by our own form of the dielectric-slab correction (after Komsa and others, Phys. Rev. X 4, 031044), with r²SCAN+rVV10's static polarisabilities and the far atoms' potentials.", "lab_check_and_known_error": "This kind missed its lab check for levels, sites and ionisation energies, and passed it for the type of doping. The levels were measured by tunnelling in Mo and W dichalcogenides on substrates, while these sheets are free, and are themselves uncertain by 0.1 to 0.35 eV. With spin–orbit shifts added, HSE06's one-electron levels missed 21 measured depths by 0.30 eV on average (14% of the gap, against a mark of 10%), mostly by being shallower, and ordered 87% of clearly different pairs rightly. Its charge transition levels missed 12 by 0.29 eV (15%), the screened hybrid's by 0.27 (14%), and both ordered only 55% rightly. HSE06 had the measured type of doping in 24 of 26 cases, and the site, shape or spin in 10 of 14, some of them measured on thicker crystals, and two hosts' ionisation energies missed by 3% on average. Before doubtful measurements were set aside those were 25 of 29, 10 of 15 and, for three hosts, 6%. No formation energy was checked against a measurement. In r²SCAN+rVV10, and mostly in Mo and W dichalcogenides, a cell about twice as large moved formation energies and levels by 0.02 eV on average (under 1% of the mean energy or gap), though a shallow carrier's can move by 0.2. In that functional VASP repeated 49 formation energies to 0.02 eV on average (0.7% of their mean size), and 99 levels to under 0.01 eV (0.3% of the gap). In 59 cases from across this kind, a search with three times the starts found an HSE06 state that was over 0.1 eV lower (4% of a typical gap) at 10 of 195 charges, by up to 0.85 eV, though at none in a Mo or W dichalcogenide.", "definitions": "A defect counts as named while its guests stay near their sites and no other atom leaves its own by most of a bond. Other defects of the same atoms, such as swaps, weren't searched in full. Charge transition levels are thermodynamic, between the lowest shapes and spins found at each charge, and include the weakly screened energy of charging a sheet in vacuum. Of the band gaps, only the screened hybrid's and G₀W₀'s have that energy too, so a level just beyond another method's edge (a negative depth) can be inside a free sheet's gap. The screened hybrid's depths can be a few tenths of an eV too large, as its gap is mostly wider than G₀W₀'s and lacks spin–orbit coupling. A substrate or a dielectric would narrow the gap, and make donors and acceptors shallower. A carrier spreads over the cell if its mean weight on the outer half of the atoms is over 60% of that on all. A charge that is only such a carrier isn't counted, and a method that doesn't hold a charge has no value for its levels. A defect that is positive at mid-gap acts as a donor, and one that is negative as an acceptor, while a neutral one may still be a deep trap. There two charges are given where a level lies within 0.1 eV, and a neutral defect's spread carrier counts as given up. The screening length is 2π times the in-plane polarisability. One-electron levels are Kohn–Sham eigenvalues above that method's valence band, aligned by the far atoms with no charge correction. They're among the ten bands on either side of the last filled one, less those that spread over the cell. Without spin or spin–orbit coupling each holds two electrons. HSE06's solid reservoirs have r²SCAN+rVV10's cells, which are scaled to its own minimum unless they hold layers, chains or molecules. In a limit that is rich in one of the host's elements, the monolayer sets the other's, and no further compound is considered. A method in which the monolayer is unstable against its elements has no such limits. Heights count from the bent sheet, and nearest atoms are in Å from the defect's middle, with z along the normal. Moments are Hirshfeld's. A small v is a vacancy.", "notes": ["In HSE06 the level to the charge +2 lies well inside the valence band, and isn't listed.", "At the charge -2, r²SCAN+rVV10 didn't hold a further electron at the defect."], "host_values": {"lattice_constants_Å": {"HSE06": [4.039], "r²SCAN+rVV10": [4.007], "rev-vdW-DF2": [4.049]}, "bonds_in_HSE06_Å": {"In–Se": [2.65], "In–In": [2.8]}, "band_gap_eV": {"HSE06": 2.27, "screened hybrid": 3.18, "r²SCAN+rVV10": 2.07, "rev-vdW-DF2": 1.46, "r²SCAN+rVV10 with spin–orbit coupling": 2.05, "G₀W₀ from r²SCAN, on HSE06's structure": 3.02}, "valence_band_from_the_vacuum_eV": {"HSE06": -6.43, "screened hybrid": -6.95, "r²SCAN+rVV10": -6.27, "rev-vdW-DF2": -6.16, "r²SCAN+rVV10 with spin–orbit coupling": -6.24}, "static_screening_length_in_r²SCAN+rVV10_Å": 40.1, "carriers_trapped_by_the_perfect_sheet": {"about": "In the same cells and methods, the sheet with no defect was searched for a pair of holes or of electrons that traps itself, from joined atoms and broken bonds, and in HSE06 for a single carrier, from a few distortions. A positive depth means that they are lower trapped than in the band, and a negative one that the state is metastable. No barrier to trapping was calculated, and none of this was checked against a measurement.", "states": [{"carriers": "a hole", "structure_in_HSE06": "No bond is made or broken. The largest moment is 0.09 μB, on Se.", "transition": "(+1/0)", "above_the_valence_band_eV": {"HSE06": -0.24, "screened hybrid": 0.2}}, {"carriers": "two holes", "structure_in_HSE06": "One In lies 1.09 Å outwards from a site of In, with 3 Se at 2.52 Å. One In lies 1.09 Å outwards from a site of In, with 3 Se at 2.52 Å. Those two sites are 2.80 Å apart, one above the other.", "transition": "(+2/0)", "above_the_valence_band_eV": {"HSE06": -0.41, "screened hybrid": -0.05, "r²SCAN+rVV10": -0.74}}]}, "formation_energy_eV_per_formula_unit": {"HSE06": -1.29, "r²SCAN+rVV10": -1.2, "rev-vdW-DF2": -0.89}}, "formation_energy_when_neutral_eV": {"from hcp Zn, solid In (I4/mmm) and solid Se (P3_121)": {"HSE06": 2.84, "r²SCAN+rVV10": 2.95, "rev-vdW-DF2": 2.37}, "on the two limits": "They are lower bounds, since a guest's own compounds with the host's elements may form first, which can raise them by several eV.", "In-rich, with Zn from hcp Zn": {"HSE06": 1.55, "r²SCAN+rVV10": 1.75, "rev-vdW-DF2": 1.48}, "Se-rich, with Zn from hcp Zn": {"HSE06": 1.55, "r²SCAN+rVV10": 1.75, "rev-vdW-DF2": 1.48}}, "energy_to_part_it_into_its_two_neutral_defects_eV": {"HSE06": 0.51, "r²SCAN+rVV10": 0.39, "rev-vdW-DF2": 0.36}, "charge_with_the_Fermi_level_at_mid_gap": {"HSE06": "0", "screened hybrid": "0", "r²SCAN+rVV10": "0 or -1", "rev-vdW-DF2": "0"}, "charges_stable_within_the_gap": {"HSE06": [1, 0, -1], "screened hybrid": [1, 0, -1]}, "charge_transition_levels": [{"transition": "(+1/0)", "from_the_vacuum_eV": {"HSE06": -5.48, "screened hybrid": -5.6, "r²SCAN+rVV10": -5.68, "rev-vdW-DF2": -5.69, "r²SCAN+rVV10 with spin–orbit coupling": -5.68}, "above_the_valence_band_eV": {"HSE06": 0.96, "screened hybrid": 1.34, "r²SCAN+rVV10": 0.59, "rev-vdW-DF2": 0.47, "r²SCAN+rVV10 with spin–orbit coupling": 0.56}, "below_the_conduction_band_eV": {"HSE06": 1.31, "screened hybrid": 1.84, "r²SCAN+rVV10": 1.48, "rev-vdW-DF2": 0.99, "r²SCAN+rVV10 with spin–orbit coupling": 1.48}}, {"transition": "(0/-1)", "from_the_vacuum_eV": {"HSE06": -5.17, "screened hybrid": -5.23, "r²SCAN+rVV10": -5.22, "rev-vdW-DF2": -5.26, "r²SCAN+rVV10 with spin–orbit coupling": -5.21}, "above_the_valence_band_eV": {"HSE06": 1.26, "screened hybrid": 1.72, "r²SCAN+rVV10": 1.05, "rev-vdW-DF2": 0.9, "r²SCAN+rVV10 with spin–orbit coupling": 1.03}, "below_the_conduction_band_eV": {"HSE06": 1.0, "screened hybrid": 1.46, "r²SCAN+rVV10": 1.02, "rev-vdW-DF2": 0.57, "r²SCAN+rVV10 with spin–orbit coupling": 1.02}}], "agreement_of_the_methods": "HSE06, r²SCAN+rVV10 and rev-vdW-DF2 agree on the sign of the formation energy from the elements, and span 0.58 eV, or 20% of the largest. HSE06, screened hybrid, r²SCAN+rVV10 and rev-vdW-DF2 agree on its charge at mid-gap, though a level lies close to there. From the vacuum, the 4 functionals' (+1/0) levels span 0.21 eV, or 9% of HSE06's gap. From the vacuum, the 4 functionals' (0/-1) levels span 0.09 eV, or 4% of HSE06's gap.", "states": [{"charge": 1, "method": "HSE06", "net_spin_μB": 0, "structure": "One Zn lies 0.06 Å inwards and 0.53 Å sideways from a site of In, with 2 Se at 2.43 Å and 1 In at 2.61 Å. A site of Se is empty, and around it In–In is 4.88 Å, against 4.04 Å in the perfect sheet. The two sites are 2.64 Å apart.", "Bader_charges_e": ["Zn +0.52"], "one_electron_levels_in_the_gap_eV": {"HSE06": ["1.85: empty, 69% on In, 26% on Se"], "r²SCAN+rVV10 with spin–orbit coupling": ["0.04 (×2): filled", "1.41 (×2): empty"]}, "charge_correction_eV": 0.67, "nearest_atoms": ["Zn 0.00 -1.43 1.32", "Se 1.96 -2.04 2.63", "Se -1.96 -2.04 2.63", "In 0.00 -0.97 -1.25", "In 2.44 2.82 1.12", "In -2.44 2.82 1.12", "In 2.02 -4.40 1.40", "In -2.02 -4.40 1.40", "In 3.98 -0.94 1.36", "In -3.98 -0.94 1.36", "Se -2.01 4.90 2.62", "Se 2.01 4.90 2.62", "Se 4.01 1.43 2.62", "Se -4.01 1.43 2.62"]}, {"charge": 0, "method": "HSE06", "net_spin_μB": 1, "structure": "One Zn lies 0.10 Å inwards and 0.47 Å sideways from a site of In, with 2 Se at 2.44 Å and 1 In at 2.61 Å. A site of Se is empty, and around it In–In is 3.50 Å, against 4.04 Å in the perfect sheet. The two sites are 2.64 Å apart.", "largest_moments_μB": ["In 0.23", "In 0.23", "In 0.08", "In 0.08"], "Bader_charges_e": ["Zn +0.51"], "one_electron_levels_in_the_gap_eV": {"HSE06": ["0.04 (×2): up, filled, 66% on Se, 32% on In", "0.57: up, filled, 61% on In, 37% on Se", "0.05 (×2): down, filled, 66% on Se, 32% on In", "1.36: down, empty, 65% on In, 32% on Se"], "r²SCAN+rVV10 with spin–orbit coupling": ["0.04 (×3): filled", "0.07: filled", "0.41: filled", "0.92: empty"]}, "nearest_atoms": ["Zn 0.00 -1.40 1.24", "Se 1.92 -2.08 2.58", "Se -1.92 -2.08 2.58", "In 1.75 2.59 1.24", "In -1.75 2.59 1.23", "In 0.00 -0.95 -1.33", "In 2.01 -4.44 1.38", "In -2.01 -4.44 1.38", "Se 3.80 1.43 2.52", "Se -3.80 1.43 2.52", "In -3.94 -0.95 1.34", "In 3.94 -0.95 1.34", "Se -1.97 4.87 2.58", "Se 1.97 4.87 2.58"]}, {"charge": -1, "method": "HSE06", "net_spin_μB": 0, "structure": "One Zn lies 0.14 Å inwards and 0.41 Å sideways from a site of In, with 2 Se at 2.45 Å and 1 In at 2.61 Å. A site of Se is empty, and around it In–In is 3.00 Å, against 4.04 Å in the perfect sheet. The two sites are 2.64 Å apart. Of the host's atoms, these have drawn together: In–In from 4.04 to 3.00 Å.", "Bader_charges_e": ["Zn +0.50"], "one_electron_levels_in_the_gap_eV": {"HSE06": ["0.13 (×2): filled, 64% on Se, 32% on In", "0.68: filled, 59% on In, 39% on Se"], "r²SCAN+rVV10 with spin–orbit coupling": ["0.14 (×4): filled", "0.62 (×2): filled"]}, "charge_correction_eV": 0.67, "nearest_atoms": ["Zn 0.00 -1.37 1.21", "In 1.50 2.45 1.39", "In -1.50 2.45 1.39", "Se 1.91 -2.11 2.57", "Se -1.91 -2.11 2.57", "In 0.00 -0.90 -1.35", "In 2.00 -4.45 1.36", "In -2.00 -4.45 1.36", "Se 3.74 1.39 2.55", "Se -3.74 1.39 2.56", "In -3.92 -0.95 1.34", "In 3.92 -0.95 1.34", "Se -1.96 4.84 2.59", "Se 1.96 4.84 2.59"]}], "lowest_neutral_shapes_of_the_search": [{"method": "r²SCAN+rVV10, roughly, in the small cell", "above_the_lowest_eV": 0.0, "net_spin_μB": 1, "structure": "One Zn lies 0.08 Å inwards and 0.48 Å sideways from a site of In, with 2 Se at 2.43 Å and 1 In at 2.58 Å. A site of Se is empty, and around it In–In is 3.43 Å, against 4.01 Å in the perfect sheet. The two sites are 2.65 Å apart."}, {"method": "r²SCAN+rVV10, roughly, in the small cell", "above_the_lowest_eV": 1.2, "net_spin_μB": 1, "structure": "One Zn lies 0.69 Å outwards and 0.62 Å sideways from a site of In, with 2 Se at 2.43 and 2.49 Å and 1 In at 2.77 Å. From it, that site's other neighbours are 1 In at 4.34 Å. A site of Se is empty, and around it In–In is 3.29 Å, against 4.01 Å in the perfect sheet. The two sites are 2.64 Å apart."}], "run_times": ["r²SCAN+rVV10 single point in our DFT code (36 atoms): 12 s on 4 vCPUs (AMD EPYC).", "r²SCAN+rVV10 rough relaxations of the search, up to eight in turn, in our DFT code, 15 runs (35 atoms): 67 to 1,006 s each on 4 vCPUs (AMD EPYC 9755).", "relaxations with a learned potential, and not DFT (35 atoms): 7 s on one shared H100.", "relaxations with the learned potential PET-MAD, and not DFT (35 atoms): 79 s on 16 vCPUs (AMD EPYC).", "r²SCAN+rVV10 single point in our DFT code, 6 runs (143 to 144 atoms): 79 to 276 s each on 16 vCPUs (AMD EPYC, AMD EPYC 9755, Intel Xeon 6975P-C).", "r²SCAN+rVV10 relaxation in our DFT code, 7 runs (143 atoms): 223 to 899 s each on 16 vCPUs (AMD EPYC 9755, Intel Xeon 6975P-C, Intel Xeon Platinum 8259CL).", "HSE06 single point in our DFT code (144 atoms): 15 s on one H200.", "HSE06 relaxation in our DFT code, 10 runs (143 atoms): 15 to 43 s each on one H100.", "HSE06 search for a lower electronic state in our DFT code, 4 runs (143 atoms): 48 to 66 s each on one H100.", "r²SCAN+rVV10 search for a lower electronic state in our DFT code, 3 runs (143 atoms): 478 to 808 s each on 16 vCPUs (AMD EPYC 9755, Intel Xeon 6975P-C).", "screened hybrid single point in our DFT code (144 atoms): 53 s on one H200.", "screened hybrid single point with a search for a lower electronic state in our DFT code, 4 runs (143 atoms): 76 to 177 s each on one H100.", "rev-vdW-DF2 single point in our DFT code (144 atoms): 48 s on 16 vCPUs (AMD EPYC).", "rev-vdW-DF2 relaxation with a search for a lower electronic state in our DFT code, 4 runs (143 atoms): 147 to 657 s each on 16 vCPUs (AMD EPYC 9755).", "r²SCAN+rVV10 spin–orbit single point in our DFT code (144 atoms): 18 s on one H200.", "r²SCAN+rVV10 spin–orbit single point with a search for a lower electronic state in our DFT code, 4 runs (143 atoms): 19 to 59 s each on one H100.", "r²SCAN+rVV10 search for a lower electronic state in our DFT code, in which at least one calculation stopped for want of memory (143 atoms): 332 s on 16 vCPUs (Intel Xeon 6975P-C).", "r²SCAN+rVV10 search for a lower electronic state in our DFT code (143 atoms): 17 s on one H100."]}